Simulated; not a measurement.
{"formula": "Ti3BO", "space_group": "Cmcm", "property": "Bader charges", "method": {"name": "r²SCAN, with Bader's analysis of the density", "program": "our DFT code", "known_error": "In our tests on over 100 crystals, our DFT code's and VASP's mean charges of an element differed by 0.01 e in the median, and by about 0.3 e at most, in perchlorates, where our DFT code's match a calculation with all the electrons."}, "notes": ["Sites are numbered by element in the order of the structure's list, and are given only where an element's atoms differ by 0.05 e or more.", "A Bader charge is not an oxidation state: in a salt it's usually smaller, and in an alloy it also counts how the atoms share the space.", "Our own script averages the atoms' charges, and gives any maximum of the density on a bond between two like atoms of a non-metal or metalloid to those atoms.", "Electrons between the atoms, as in an electride, count as an atom's unless the density has a maximum there."], "structure": {"cell": {"a": 3.086, "b": 9.886, "c": 7.517}, "sites": [["Ti", "4c", 0, 0.0759, 0.25], ["Ti", "8f", 0, 0.3592, 0.0644], ["B", "4c", 0, 0.7406, 0.25], ["O", "4a", 0, 0, 0]], "relaxed_in": "r²SCAN", "starting_structure": "a calculated one from the Alexandria database"}, "values": {"mean_charges_e": {"Ti": 1.18, "B": -2.06, "O": -1.47}, "charges_of_unlike_sites_e": {"Ti1": 1.26, "Ti2": 1.14}, "mean_basin_volumes_Å3": {"Ti": 10.7, "B": 15.5, "O": 9.8}}, "ground_state": {"method": "r²SCAN", "program": "our DFT code", "energy_above_hull_meV_per_atom": 18, "magnetic_order": "none"}, "run_times": {"this_property": ["Our DFT code, r²SCAN single point with Bader charges (10 atoms, 800 k-points): 47 s on 4 vCPUs (Intel Xeon)."]}}